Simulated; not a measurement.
{"formula": "C28H28Cl6Fe2N4O2S2", "space_group": "P-1", "property": "band gap", "method": {"name": "HSE06, without phonons or spin–orbit coupling, but for the values that name the coupling", "program": "dft", "known_error": ""}, "notes": ["If this gap lies between the filled and the empty d levels of Fe, HSE06 may overstate it, since in pyrite it sets such levels over 1 eV farther apart than GW does (Zhang and Jiang, 2021, Front. Chem. 9, 747972).", "Coordinates of k are in the reciprocal axes of the conventional cell."], "structure": {"cell": {"a": 9.541, "b": 9.809, "c": 10.598, "alpha": 94.07, "beta": 112.83, "gamma": 115.58}, "sites": [["N", "2i", 0.0951, 0.0444, 0.1947], ["N", "2i", 0.2194, 0.0652, 0.4352], ["H", "2i", -0.0025, 0.3774, 0.0854], ["H", "2i", 0.0602, 0.7226, 0.1672], ["H", "2i", 0.1295, 0.971, 0.9667], ["H", "2i", 0.1226, 0.1478, 0.9749], ["H", "2i", 0.1934, 0.0391, 0.5176], ["H", "2i", 0.2229, 0.1183, 0.2185], ["H", "2i", 0.203, 0.3988, 0.3551], ["H", "2i", 0.2036, 0.4857, 0.9567], ["H", "2i", 0.2387, 0.7342, 0.439], ["H", "2i", 0.2906, 0.8382, 0.0607], ["H", "2i", 0.3705, 0.7493, 0.6815], ["H", "2i", 0.3907, 0.0781, 0.7352], ["H", "2i", 0.4661, 0.4257, 0.8533], ["H", "2i", 0.4652, 0.4796, 0.6077], ["Fe", "2i", 0.3269, 0.6436, 0.2387], ["C", "2i", 0.0422, 0.02, 0.9512], ["C", "2i", 0.0706, 0.002, 0.3039], ["C", "2i", 0.1361, 0.417, 0.1319], ["C", "2i", 0.2, 0.7688, 0.2242], ["C", "2i", 0.2454, 0.4291, 0.2751], ["C", "2i", 0.2448, 0.4748, 0.0639], ["C", "2i", 0.2936, 0.7743, 0.368], ["C", "2i", 0.3105, 0.7076, 0.7497], ["C", "2i", 0.3213, 0.8306, 0.1684], ["C", "2i", 0.3914, 0.1395, 0.4587], ["C", "2i", 0.4206, 0.4937, 0.2947], ["C", "2i", 0.4205, 0.5222, 0.1646], ["C", "2i", 0.4758, 0.842, 0.4024], ["C", "2i", 0.4916, 0.8753, 0.2771], ["O", "2i", 0.4304, 0.1837, 0.3649], ["S", "2i", 0.1254, 0.1265, 0.7107], ["Cl", "2i", 0.1838, 0.4986, 0.6869], ["Cl", "2i", 0.1759, 0.7909, 0.7418], ["Cl", "2i", 0.4843, 0.7721, 0.9253]], "relaxed_in": "r²SCAN+rVV10", "starting_structure": "a measured one from the Crystallography Open Database"}, "values": {"band_gap_eV": 3.78, "gap_type": "direct", "valence_top_at": "zone-boundary point k = (0, 0, 0.5)", "conduction_bottom_at": "zone-boundary point k = (0, 0, 0.5)", "least_direct_gap_eV": 3.78, "band_gap_with_spin_orbit_eV": 3.76}, "ground_state": {"method": "r²SCAN+rVV10", "program": "dft", "energy_above_hull_meV_per_atom": 320, "band_gap_eV": 2.41, "magnetic_order": "none"}, "notes_on_the_results": {"notes": ["The valence bands are as high at the zone-boundary point k = (0.5, 0, 0), to within 0.01 eV.", "The gap with spin–orbit coupling is HSE06's, less the 0.02 eV that the coupling takes from the gap in r²SCAN on this structure.", "The remaining notes are on the crystal's structure and ground state.", "Its volume ends 7% smaller than in the measured structure from which it began. The calculation leaves out thermal and zero-point expansion."]}, "run_times": {"this_property": ["HSE06 single point with band energies (72 atoms, 12 k-points, bands at 6 k-points): 45 s on 32 vCPUs (Intel Xeon).", "r²SCAN single point, 2 runs (72 atoms): 10 s (12 k-points) and 56 s (60 k-points) on 16 vCPUs (Intel Xeon).", "r²SCAN single point with band energies, 2 runs (72 atoms, 12 k-points): 37 s (bands at 70 k-points) and 40 s (bands at 29 k-points) on 16 vCPUs (Intel Xeon).", "r²SCAN+SOC single point with band energies (72 atoms, 12 k-points, with a search for the band edges over many further k-points): 51 s on 16 vCPUs (Intel Xeon).", "Together these used 76 vCPU-minutes.", "Of these, the runs added for a study of the band edges with spin–orbit coupling (methods run: r²SCAN, r²SCAN+SOC) used 52 vCPU-minutes.", "A calculation may also rest on runs that weren't added for it."]}}